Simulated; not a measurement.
{"formula": "Mg5In5Ga2", "space_group": "C2/m", "property": "surface energy and work function", "of": {"face": "(0 0 1)", "terminations": ["Mg2In, with InGa2 at 2.07 Å beneath it as cut", "MgIn2, with Mg2In at 2.27 Å beneath it as cut"]}, "method": {"name": "r²SCAN on a slab", "program": "dft", "known_error": "In our r²SCAN tests, work functions were 0.2 eV too low on average and up to 0.7 (37 faces of 16 crystals), and five elements' mean surface energies within 21% of measurement; compounds' are untested."}, "notes": ["The surface stress is rough: in our test on one face of a metal, it went from 0.8 to 1.9 N/m with the mesh and the thickness.", "The slab's two sides differ, so its energy and stress are their means, and any pair of numbers is in the order of the terminations.", "The slab is bare and stoichiometric. A learned potential (PET-OMat) chose its cut and starting positions, from which r²SCAN relaxed it, with its middle held. A reconstruction may have been missed, and no other thickness was tried."], "structure": {"cell": {"a": 13.802, "b": 4.414, "c": 9.805, "beta": 117.71}, "sites": [["Mg", "2a", 0, 0, 0], ["Mg", "4i", 0.0813, 0, 0.7425], ["Mg", "4i", 0.2522, 0, 0.2667], ["In", "2d", 0, 0.5, 0.5], ["In", "4i", 0.331, 0, 0.9986], ["In", "4i", 0.4111, 0, 0.7411], ["Ga", "4i", 0.1647, 0, 0.5005]], "relaxed_in": "r²SCAN", "starting_structure": "a calculated one from the Alexandria database", "slab": {"atoms": 24, "thickness_A": 17.4, "surface_cell": {"a": 4.41, "b": 7.25, "gamma": 107.7}}}, "values": {"mean_surface_energy_J_per_m2": 0.64, "work_function_eV": [3.89, 4.03], "mean_tensile_surface_stress_averaged_over_directions_N_per_m": 1.5, "outer_atoms_move_out_from_slab_middle_A": [{"Mg": -0.02, "In": 0.23}, {"In": 0.08, "Mg": 0.11}]}, "ground_state": {"method": "r²SCAN", "program": "dft", "energy_above_hull_meV_per_atom": 62, "magnetic_order": "none"}, "notes_on_the_results": {"notes": ["The cut breaks 26.3 Mg–In (3.15 to 3.28 Å), 6.6 In–In (3.19 to 3.28 Å) and 6.6 Mg–Mg (3.20 to 3.24 Å) bonds per nm², for the two new faces together.", "Another cut of this face gives 0.64 J/m²."]}, "run_times": {"this_property": ["The learned potential PET-OMat, first guess at the structure, which DFT may not use (12 atoms): 7 s on 4 vCPUs (AMD EPYC).", "The learned potential PET-OMat, screening and relaxations of candidate slabs, 3 runs (at most 112 atoms): from 51 s (1 face) to 4.6 min (16 faces) on 16 vCPUs (AMD EPYC), summing to 6.5 min.", "r²SCAN relaxation in a fixed cell, 4 runs (cell with vacuum): from 32 s (24 atoms, 45 k-points, 5 steps) to 2.2 min (60 atoms, 16 k-points, 4 steps) on 16 vCPUs, summing to 4.5 min.", "r²SCAN single point, 8 runs: from 34 s (12 atoms, 936 k-points) to 3.8 min (60 atoms, 36 k-points, cell with vacuum) on 16 vCPUs, summing to 16 min.", "Together these used 7.2 vCPU-hours.", "These runs were for 4 cuts of its faces together."]}}